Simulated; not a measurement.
{"formula": "Nd2(HPO3)3·H2O", "space_group": "P2_1/c", "property": "electric field gradients and quadrupole couplings", "method": {"name": "r²SCAN", "program": "our DFT code", "known_error": "In our tests on 74 crystals, 83 quadrupole couplings of various elements lay typically 10% from the measured ones, and within 25% four times in five, though small ones can be far off."}, "notes": ["The gradients are for atoms at rest. Vzz is the tensor's principal value of largest size. A coupling is the size of eQVzz/h, for the isotope's tabulated quadrupole moment Q (Stone, IAEA, INDC(NDS)-0833, 2021). A site's number counts its element's sites in the structure's order.", "Our tests had no ²H. Where water or a CH₃, NH₃ or NH₄ group turns, a measured coupling is an average, and can be far smaller.", "Any hyperfine field from the 4f moments of Nd is left out.", "The remaining notes are on the crystal's structure and ground state.", "Nd is calculated as trivalent, with its 4f electrons held in the core, so their moment and levels are left out. Its PAW file is pslibrary's, regenerated with an added f projector that was set by agreement with VASP.", "The gap in r²SCAN is usually too narrow, but the 4f levels that are left out, above all Pr's and Tb's, can really lie inside a wide gap, and make the real one narrower still."], "caution": "Some of these results are doubtful; see the notes after them.", "values": {"sites": {"Nd1": {"Vzz_1e21_V_per_m2": null}, "Nd2": {"Vzz_1e21_V_per_m2": null}, "H1": {"Vzz_1e21_V_per_m2": 1.7, "asymmetry": 0.02, "isotope": "2H", "quadrupole_coupling_size_MHz": 0.117, "highest_NQR_line_MHz": 0.088}, "H2": {"Vzz_1e21_V_per_m2": 3.35, "asymmetry": 0.14, "isotope": "2H", "quadrupole_coupling_size_MHz": 0.231, "highest_NQR_line_MHz": 0.182}, "H3": {"Vzz_1e21_V_per_m2": 1.72, "asymmetry": 0.04, "isotope": "2H", "quadrupole_coupling_size_MHz": 0.119, "highest_NQR_line_MHz": 0.09}, "H4": {"Vzz_1e21_V_per_m2": 3.31, "asymmetry": 0.13, "isotope": "2H", "quadrupole_coupling_size_MHz": 0.228, "highest_NQR_line_MHz": 0.179}, "H5": {"Vzz_1e21_V_per_m2": 1.78, "asymmetry": 0.02, "isotope": "2H", "quadrupole_coupling_size_MHz": 0.123, "highest_NQR_line_MHz": 0.093}, "P1": {"Vzz_1e21_V_per_m2": -2.55, "asymmetry": 0.68}, "P2": {"Vzz_1e21_V_per_m2": 2.23, "asymmetry": 0.64}, "P3": {"Vzz_1e21_V_per_m2": 2.57, "asymmetry": 0.65}, "O1": {"Vzz_1e21_V_per_m2": 7.48, "asymmetry": 0.26, "Vzz_axis": "towards a neighbouring P", "isotope": "17O", "quadrupole_coupling_size_MHz": 4.63, "highest_NQR_line_MHz": 1.37}, "O2": {"Vzz_1e21_V_per_m2": 7.13, "asymmetry": 0.37, "Vzz_axis": "towards a neighbouring P", "isotope": "17O", "quadrupole_coupling_size_MHz": 4.42, "highest_NQR_line_MHz": 1.29}, "O3": {"Vzz_1e21_V_per_m2": 7.41, "asymmetry": 0.3, "Vzz_axis": "towards a neighbouring P", "isotope": "17O", "quadrupole_coupling_size_MHz": 4.59, "highest_NQR_line_MHz": 1.35}, "O4": {"Vzz_1e21_V_per_m2": 7.5, "asymmetry": 0.05, "Vzz_axis": "towards a neighbouring P", "isotope": "17O", "quadrupole_coupling_size_MHz": 4.64, "highest_NQR_line_MHz": 1.39}, "O5": {"Vzz_1e21_V_per_m2": 7.35, "asymmetry": 0.41, "Vzz_axis": "towards a neighbouring P", "isotope": "17O", "quadrupole_coupling_size_MHz": 4.55, "highest_NQR_line_MHz": 1.32}, "O6": {"Vzz_1e21_V_per_m2": 7.5, "asymmetry": 0.21, "Vzz_axis": "towards a neighbouring P", "isotope": "17O", "quadrupole_coupling_size_MHz": 4.64, "highest_NQR_line_MHz": 1.38}, "O7": {"Vzz_1e21_V_per_m2": -12.9, "asymmetry": 0.79, "Vzz_axis": "at 87° to the line to its nearest atom, an H", "isotope": "17O", "quadrupole_coupling_size_MHz": 7.99, "highest_NQR_line_MHz": 2.19}, "O8": {"Vzz_1e21_V_per_m2": 7.63, "asymmetry": 0.31, "Vzz_axis": "towards a neighbouring P", "isotope": "17O", "quadrupole_coupling_size_MHz": 4.72, "highest_NQR_line_MHz": 1.39}, "O9": {"Vzz_1e21_V_per_m2": 7.81, "asymmetry": 0.37, "Vzz_axis": "towards a neighbouring P", "isotope": "17O", "quadrupole_coupling_size_MHz": 4.83, "highest_NQR_line_MHz": 1.41}, "O10": {"Vzz_1e21_V_per_m2": 7.79, "asymmetry": 0.14, "Vzz_axis": "towards a neighbouring P", "isotope": "17O", "quadrupole_coupling_size_MHz": 4.82, "highest_NQR_line_MHz": 1.44}}}, "structure": {"cell": {"a": 9.568, "b": 8.003, "c": 13.513, "beta": 113.49}, "sites": [["Nd", "4e", 0.0906, 0.2119, 0.4622], ["Nd", "4e", 0.3162, 0.0799, 0.2675], ["H", "4e", 0.146, 0.7443, 0.3338], ["H", "4e", 0.2784, 0.0726, 0.8305], ["H", "4e", 0.3054, 0.729, 0.5207], ["H", "4e", 0.3613, 0.0319, 0.7517], ["H", "4e", 0.4983, 0.108, 0.0207], ["P", "4e", 0.045, 0.6156, 0.329], ["P", "4e", 0.268, 0.6957, 0.1003], ["P", "4e", 0.4449, 0.2502, 0.5547], ["O", "4e", 0.0574, 0.1702, 0.1141], ["O", "4e", 0.0614, 0.0878, 0.2902], ["O", "4e", 0.1395, 0.038, 0.8807], ["O", "4e", 0.1438, 0.5635, 0.045], ["O", "4e", 0.1918, 0.6707, 0.6437], ["O", "4e", 0.3352, 0.1896, 0.1057], ["O", "4e", 0.3453, 0.1181, 0.7978], ["O", "4e", 0.3424, 0.1543, 0.4528], ["O", "4e", 0.4129, 0.6185, 0.1815], ["O", "4e", 0.417, 0.6584, 0.8695]], "relaxed_in": "r²SCAN", "starting_structure": "a calculated one from the Materials Project"}, "ground_state": {"method": "r²SCAN", "program": "our DFT code", "energy_above_hull_meV_per_atom": 27, "magnetic_order_without_4f_moments": "none"}, "notes_on_the_results": {"notes": ["In 10²¹ V/m², Vzz comes out as −8.22 (asymmetry 0.92) at Nd1 and −12.2 (asymmetry 0.64) at Nd2. That isn't given as a value, since the 4f electrons are frozen as a round shell, which leaves out their own gradient.", "By Löwdin's projections, O10's p orbital along the axis of Vzz holds 1.55 electrons, and the two across it 1.77 each on average; O7's p orbital along the axis of Vzz holds 1.93 electrons, and the two across it 1.57 each on average; O9's p orbital along the axis of Vzz holds 1.56 electrons, and the two across it 1.77 each on average. These counts move charge from anions to cations, so they compare only between sites with like neighbours, and to about 0.03 electron. In our tests such counts followed large changes of a gradient, but not always those of about 10%.", "Where the asymmetry is near 1, Vzz's sign and axis say little."]}, "run_times": {"this_property": ["Our DFT code, r²SCAN single point with electric field gradients (80 atoms, 40 k-points): 51 s on 16 vCPUs (Intel Xeon).", "Our DFT code, r²SCAN single point (80 atoms, 40 k-points): 1.7 min on 16 vCPUs (Intel Xeon).", "Together these used 40 vCPU-minutes."]}}